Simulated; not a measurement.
{"formula": "KTbP2O7·2H2O", "space_group": "P2_1/c", "property": "band gap", "method": {"name": "HSE06, without phonons or spin–orbit coupling", "program": "our DFT code"}, "notes": ["Real 4f levels can lie within the gap, and absorb light below it.", "Coordinates of k are in the reciprocal axes of the conventional cell.", "The remaining notes are on the crystal's structure and ground state.", "Tb is calculated as trivalent, with its 4f electrons held in the core, so their moment and levels are left out. Its PAW file is pslibrary's, regenerated with an added f projector that was set by agreement with VASP."], "values": {"band_gap_eV": 6.88, "gap_type": "direct", "valence_top_at": "Γ", "conduction_bottom_at": "Γ", "least_direct_gap_eV": 6.88}, "structure": {"cell": {"a": 7.731, "b": 10.483, "c": 10.142, "beta": 92.96}, "sites": [["K", "4e", 0.2481, 0.2198, 0.3493], ["Tb", "4e", 0.2487, 0.6194, 0.1692], ["H", "4e", 0.0361, 0.1904, 0.0403], ["H", "4e", 0.2106, 0.494, 0.4547], ["H", "4e", 0.0769, 0.0764, 0.1314], ["H", "4e", 0.3443, -0.1082, 0.958], ["P", "4e", 0.1056, 0.605, 0.8335], ["P", "4e", 0.4671, 0.6519, 0.8755], ["O", "4e", -0.0052, 0.5122, 0.2131], ["O", "4e", 0.085, 0.7142, 0.7358], ["O", "4e", 0.0746, 0.6458, 0.9742], ["O", "4e", 0.1226, 0.124, 0.058], ["O", "4e", 0.2758, 0.5524, 0.4001], ["O", "4e", 0.3063, 0.5569, 0.8327], ["O", "4e", 0.3704, 0.0731, 0.6357], ["O", "4e", 0.4376, 0.694, 0.0159], ["O", "4e", 0.4576, 0.7375, 0.2796]], "relaxed_in": "r²SCAN", "starting_structure": "a calculated one from the Materials Project"}, "ground_state": {"method": "r²SCAN", "program": "our DFT code", "energy_above_hull_meV_per_atom": 22, "band_gap_eV": 5.75, "magnetic_order_without_4f_moments": "none"}, "notes_on_the_results": {"notes": ["The valence bands are as high at the zone-boundary point k = (0.5, 0, 0), to within 0.01 eV.", "The remaining notes are on the crystal's structure and ground state.", "Tb's filled 4f level can really lie above the anions' bands, and narrow the gap greatly. Tb₂O₃'s measured optical gap is 3.8 eV (quoted by Gillen et al., arXiv:1208.0503), while in our test HSE06 gave 5.1 with Tb's 4f shell frozen."], "on_the_method": {"known_error": "In our tests on 19 crystals other than halides to which it gave over 6 eV, HSE06 missed the measured gap, mostly an edge of absorption, by 0.65 eV on average, and was usually too narrow."}}, "run_times": {"this_property": ["Our DFT code, HSE06 single point with band energies (68 atoms, 8 k-points, bands at 4 k-points): 6.0 min on 32 vCPUs (AMD EPYC)."]}}